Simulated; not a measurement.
{"formula": "AlNbO4", "space_group": "C2/m", "property": "point defect", "of": {"defect": "interstitial O"}, "method": {"name": "r²SCAN supercell at one k-point, searched from several starting structures in PBEsol, relaxed in VASP, given its energies by single points in our DFT code, corrected for its size, and set against HSE06's band edges", "program": "VASP 6.6.1 for the supercells' structures, with our DFT code for their energies, our DFT code for the band edges and the permittivity, and pydefect 0.10.1 for the correction", "known_error": "This sort of defect wasn't checked systematically, but donors' levels deeper than 0.1 eV were 0.4 eV from measured ones on average, and anion vacancies' 0.6 eV; formation energies were 0.5 eV off for Schottky and Frenkel pairs, nearly all in halides, and a like calculation of neutral oxygen vacancies was 0.8 eV off. All those tests but the oxygen vacancies' had VASP's energies for the supercells, and not our DFT code's. The cells weren't relaxed again in our DFT code, which would usually change the energies only slightly. A capture's relaxation and emission peak are more sensitive to that."}, "notes": ["Charges from +2 to −2 were calculated, in a supercell of 96 atoms whose images lie 9.9 Å apart. There, at one mean-value k-point, away from Γ, VASP relaxed 13 defect structures with PBEsol, and then, with r²SCAN, the best at each charge that the defect held. A relaxation stops, often at its first step in the second functional, once it is predicted to gain under 4 meV more in the first or 8 meV in the second, and that gain is counted. One that runs out of steps may have up to 50 meV left. The size correction (after Kumagai and Oba) uses a static permittivity of 9.6 to 15.5 by axis.", "The remaining notes are on the crystal's structure and ground state.", "In a wide-gap oxide of Ti, V, Nb, Ta, Mo or W, the gap in r²SCAN is typically 0 to 15% below the measured edge of absorption, by our tests."], "values": {"host_band_gap_eV": 5.12, "stable_charges": [2, 1, 0, -2], "further_charges_may_be_stable": true, "transition_levels": [{"charges": "+2/+1", "above_valence_band_eV": 0.65, "below_conduction_band_eV": 4.47}, {"charges": "+1/0", "above_valence_band_eV": 1.97, "below_conduction_band_eV": 3.15}, {"charges": "0/-2", "above_valence_band_eV": 2.95, "below_conduction_band_eV": 2.17}], "formation_energy_with_fermi_level_at_valence_band_top_eV": {"+2": 0.1, "+1": 0.75, "0": 2.72, "-1": 5.75, "-2": 8.61}, "formation_energy_with_fermi_level_in_mid_gap_eV": 2.72, "growth_for_these_energies": {"favours_the_defect": "most", "chemical_potentials_from_elements_at_0_K_eV": {"O": -1.1}, "in_equilibrium_with": ["O₂ gas at 1000 K and 1 bar"]}, "opposite_growth": {"chemical_potentials_from_elements_at_0_K_eV": {"O": -3.79}, "in_equilibrium_with": ["solid Al₂O₃ from the Materials Project", "solid NbO₂ from the Materials Project"], "adds_to_formation_energy_eV": 2.69}, "unpaired_electrons": {"+2": 0, "+1": 1, "0": 0, "-2": 0}, "capture_of_a_carrier": {"charge_before": -2, "captures": "hole", "zero_phonon_line_eV": 2.86, "relaxation_energy_eV": null, "mean_phonon_energy_meV": null, "huang_rhys_factor": null, "classical_barrier_to_nonradiative_capture_eV": null, "emission_peak_if_radiative_eV": null, "emission_width_at_300_K_eV": null}}, "structure": {"cell": {"a": 12.135, "b": 3.766, "c": 6.482, "beta": 107.77}, "sites": [["Al", "4i", 0.2021, 0, 0.3235], ["Nb", "4i", 0.1047, 0, 0.7369], ["O", "4i", 0.0572, 0, 0.3624], ["O", "4i", 0.1409, 0, 0.0265], ["O", "4i", 0.2631, 0, 0.6418], ["O", "4i", 0.3575, 0, 0.2964]], "relaxed_in": "r²SCAN", "starting_structure": "a calculated one from the Materials Project"}, "ground_state": {"method": "r²SCAN", "program": "our DFT code", "energy_above_hull_meV_per_atom": 0, "magnetic_order": "none"}, "notes_on_the_results": {"notes": ["Aligned by the mean electrostatic potential, HSE06's valence-band top lies 0.76 eV below r²SCAN's, and its conduction-band bottom 0.36 eV above r²SCAN's, whose gap is 4.00 eV with the supercell's settings. Unless it is said below, a deep level stays put while those edges move, so its depth changes by that edge's shift.", "The formation energies and levels are from single points in our DFT code with r²SCAN, at the same k-point, on the structures that VASP relaxed: the perfect cell's and the defect's at charges of +2, +1, 0, −1 and −2. The elements' energies are our DFT code's too, as the chemical potentials are. The structures, the spins, the orbitals that decide which states count and the relaxation that follows a capture are VASP's. So are r²SCAN's own gap and band edges above, and the energy by which the perfect crystal traps a carrier, which therefore compares only roughly with the energies here.", "The level (0/−2) takes more than one electron at once, but there the charge −1 lies 0.09 eV higher, so near that a negative U isn't shown.", "At a charge of −2, it has 2 Nb at 2.01 Å and 1 O at 2.28 Å. At a charge of 0, it has 1 O at 1.50 Å. At a charge of +1, with one unpaired electron and 87% of the atoms' spin on two O, it has 1 O at 1.36 Å. At a charge of +2, it has 2 O at 1.46 to 1.50 Å.", "From its element at 0 K, whatever else that would form, it costs 1.10 eV less.", "At a charge of −2 the defect can capture a hole from the valence-band top, which frees 2.86 eV. The energy that the atoms then give to phonons is uncertain, since before they move the captured carrier may lie partly in a band, so it isn't given, and nor is what follows from it. Any error in HSE06's gap passes into these energies. This capture is at the level (−1/−2), 2.86 eV above the valence-band top and 2.25 eV below the conduction-band bottom. That isn't among the levels above, since the state at a charge of −1 misses being stable by 0.09 eV where it comes nearest. In that state, with one unpaired electron and 75% of the atoms' spin on one O, it has 2 Nb at 2.22 Å and 5 O at 2.31 to 2.57 Å. The hole is taken from its band's edge, though by this method it first traps itself in this crystal, by 0.56 eV, which would lower the zero-phonon line by as much.", "O₂ is taken as no richer than at 1000 K and 1 bar, and all else is at 0 K. With the Fermi level less than 0.81 eV below the conduction-band bottom its energy is below zero, so it would form until it had pushed the Fermi level back.", "The level (+2/+1) lies inside r²SCAN's own valence band, and would leave the gap if it moved with that edge to HSE06's. By this method, the last hole at a charge of +2 is bound hardly more deeply, if at all, than one that traps itself in the perfect crystal, which gains 0.56 eV with its self-interaction avoided. So it may belong or pass to the host, and that charge may not be stable. Each charge's spin was chosen in PBEsol, at a k-point that splits degenerate levels, so a higher one may be the true one. Only its likeliest places were calculated, so a lower one may have been missed. Only the nearest neighbours are listed, so longer bonds may be left out. In such a compound of Nb, HSE06's gap may be too wide as well as too narrow, and the levels' depths err with it. The edges' error also passes into the formation energies of charged states, and of those with a shallow or localised carrier."]}, "run_times": {"this_property": ["Our DFT code, r²SCAN single point, 7 runs: from 6 s (12 atoms, 72 k-points) to 1.9 min (97 atoms, 1 k-point, spin-polarised, charged cell) on 4 vCPUs, summing to 6.0 min.", "Our DFT code, HSE06 single point with band energies (12 atoms, 36 k-points, bands at 6 k-points): 28 s on 16 vCPUs (AMD EPYC).", "Our DFT code, r²SCAN single point with band energies (12 atoms, 128 k-points, bands at 4 k-points): 8 s on 4 vCPUs (AMD EPYC).", "Our DFT code, r²SCAN DFPT Γ-point phonons, permittivity and Born charges with their ground state (12 atoms, 72 k-points, further k-points of its own for the field's response): 14 s on 16 vCPUs (AMD EPYC).", "pydefect, finite-size charge corrections, 15 runs: 2 to 4 s each on 4 vCPUs (Intel Xeon), summing to 36 s.", "Its runs, timed or not, include those on the perfect crystal, and any on an element, but not those behind its hull of competing phases."]}}